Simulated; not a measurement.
{"formula": "Hg2SO4", "space_group": "P2/c", "property": "relaxed structure and ground state", "method": {"name": "vdW-DF2", "program": "VASP 6.6.1", "in_general": "The crystal is relaxed with density functional theory in VASP, a plane-wave PAW code, using vdW-DF2, a nonlocal van der Waals functional, with spin. DFT starts from a learned potential's guess (PET-MAD or PET-OMat) where that lies near the starting structure, and from the starting structure too where the guess goes far. A few collinear magnetic orders are tried wherever a moment survives, and the relaxation keeps the starting symmetry unless such an order lowers it. All this is at 0 K, for perfectly ordered crystals, without zero-point energy, spin–orbit coupling or a Hubbard U. VASP gives the energies, forces and stresses, and our own optimiser moves the atoms and the cell, with the stress corrected for the finite cutoff."}, "structure": {"cell": {"a": 6.473, "b": 4.601, "c": 8.761, "beta": 92.77}, "sites": [["Hg", "4g", 0.3088, 0.0679, 0.0296], ["S", "2e", 0, 0.4386, 0.25], ["O", "4g", 0.0029, 0.2388, 0.1079], ["O", "4g", 0.1948, 0.3901, 0.7616]], "relaxed_in": "vdW-DF2", "starting_structure": "a measured one from the Crystallography Open Database", "before_relaxation": {"space_group": "P2/c", "cell": {"a": 6.277, "b": 4.429, "c": 8.36, "beta": 91.7}, "sites": [["Hg", "4g", 0.3068, 0.0529, 0.0203], ["S", "2e", 0, 0.4326, 0.25], ["O", "4g", 0.0038, 0.228, 0.1058], ["O", "4g", 0.1943, 0.3901, 0.7586]]}}, "values": {"volume_Å3_per_atom": 18.62, "density_g_per_cm3": 6.34, "formation_energy_eV_per_atom": -0.859, "band_gap_eV": 1.56, "least_direct_gap_eV": 2.16, "magnetic_order": "none"}, "measured": ["Measured at 295 K: a = 6.277 Å, b = 4.429 Å, c = 8.360 Å and β = 91.70° (Weil, Acta Crystallographica E, 2014; COD 2239823). The relaxed volume is 12.2% larger. In the measured cell, the relaxed fractional coordinates put every atom within 0.11 Å of its measured place."], "notes_on_the_results": {"notes": ["Relaxed Hg₂SO₄: space group P2/c, 14 atoms in the primitive cell, 18.62 Å³ per atom, 6.34 g/cm³", "Neighbours: Hg has 3 O (1 at 2.27, 1 at 2.70 and 1 at 2.84 Å) and 1 Hg at 2.63 Å [HgO₃, with angles of 71, 75 and 83°; 1 more O at 3.04 Å]. S has 4 O (2 at 1.49 and 2 at 1.55 Å). O1 has 1 S at 1.55 Å and 2 Hg at 2.27 and 2.70 Å. O2 has 1 S at 1.49 Å and 1 Hg at 2.84 Å (S–O–Hg 121°).", "The strongest bonds, judged by their lengths, form chains, and the shortest contact between those is Hg–O at 2.70 Å.", "Formation energy: −0.859 eV per atom, from fcc Hg (space group Fm-3m, not its usual form), orthorhombic S₈ (space group Fddd) and O₂ molecules.", "Magnetism: no moments survive from a start with parallel spins.", "Band gap (vdW-DF2): 1.56 eV, indirect, from the zone-boundary point k = (0.5, 0.5, 0) to the zone-boundary point k = (0.5, 0, 0). The least direct gap is 2.16 eV, at the zone-boundary point k = (0.5, 0, 0). Here k is in the reciprocal axes of the conventional cell."]}, "run_times": {"this_calculation": ["VASP, vdW-DF2 single point (14 atoms, 18 k-points, spin-polarised, light settings): 69 s on 16 vCPUs (AMD EPYC).", "The learned potential PET-OMat, finite-difference Hessian to precondition DFT's relaxation, 2 runs (14 atoms): 10 to 11 s each on 4 vCPUs (AMD EPYC).", "VASP, vdW-DF2 relaxation, 2 runs (14 atoms): 5.2 min (80 k-points, 3 steps) and 5.9 min (18 k-points, 6 steps) on 16 vCPUs.", "VASP, vdW-DF2 single point with band energies (14 atoms, 36 k-points, bands at 137 k-points): 5.0 min on 16 vCPUs (AMD EPYC).", "Together these used 4.6 vCPU-hours."]}}